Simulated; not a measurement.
{"formula": "NiPd4Au2", "space_group": "Cmmm", "property": "plasma frequency and Fermi velocity", "method": {"name": "r²SCAN", "program": "The DFT code and BoltzTraP2 26.3.1", "known_error": "In our tests on 28 metals, its plasma frequencies missed the measured ones by 13% in the median and were mostly too high, most of all in the magnets Fe and FeSn, at 1.7 and 2.6 times the measured."}, "notes": ["BoltzTraP2 interpolated the bands from 1332 irreducible k-points. The sums over the Fermi surface are at 300 K, without spin–orbit coupling. The plasma frequency is Drude's, unscreened. All electrons are taken to have one mean free path λ, which isn't calculated. Correlations that make electrons heavier are left out.", "These are the figures of the magnetic order that is given, and can change much with that order.", "The remaining notes are on the crystal's structure and ground state.", "r²SCAN can give a metal moments that are too large, or that the real one lacks, and can choose the wrong order."], "caution": "The crystal's structure or ground state is in some doubt; see the notes after the results.", "values": {"plasma_frequency_eV": 5.75, "rms_fermi_velocity_1e5_m_per_s": 5.77, "resistivity_times_mean_free_path_1e-16_ohm_m2": 9.87, "lowest_plasma_frequency_eV": 4.74, "highest_plasma_frequency_eV": 6.21, "resistivity_times_mean_free_path_along_best_axis_1e-16_ohm_m2": 8.14, "resistivity_times_mean_free_path_along_worst_axis_1e-16_ohm_m2": 16.6}, "structure": {"cell": {"a": 2.79, "b": 27.7, "c": 2.772}, "sites": [["Ni", "2a", 0, 0, 0], ["Pd", "4i", 0, 0.131, 0], ["Pd", "4j", 0, 0.4404, 0.5], ["Au", "4j", 0, 0.2944, 0.5]], "relaxed_in": "r²SCAN", "starting_structure": "a calculated one from the Alexandria database"}, "ground_state": {"method": "r²SCAN", "program": "dft", "energy_above_hull_meV_per_atom": 45, "magnetic_order": "antiferromagnetic", "kind_of_order_is_decided_in_this_method": false}, "notes_on_the_results": {"notes": ["The plasma frequency is 6.21 eV along c, 6.18 along a and 4.74 along b, with a root mean square of 5.75. On their own k-mesh, these sums have 0.58 states per eV and atom at the Fermi level.", "The resistivity times λ is 8.14 × 10⁻¹⁶ Ω m² along c, 8.28 along a and 16.6 along b, with a harmonic mean of 9.87.", "The remaining notes are on the crystal's structure and ground state.", "The magnetic order is undecided, since the lowest states are too close to rank with confidence."]}, "run_times": {"this_property": ["r²SCAN single point with band energies, 15 runs (14 atoms, 396 k-points, spin-polarised): from 32 s (bands at 98 k-points) to 1.9 min (bands at 267 k-points) on 16 vCPUs, summing to 13 min.", "BoltzTraP2, band interpolation and Boltzmann transport, 4 runs (14 atoms, 48 bands): from 12 s (98 irreducible k-points) to 47 s (1,332 irreducible k-points) on 4 vCPUs (AMD EPYC), summing to 1.7 min.", "Together these used 3.7 vCPU-hours."]}}